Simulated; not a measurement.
{"formula": "In3SnO6", "space_group": "R-3", "property": "electric field gradients and quadrupole couplings", "method": {"name": "r²SCAN", "program": "dft", "known_error": "In our tests on 74 crystals, 83 quadrupole couplings of various elements lay typically 10% from the measured ones, and within 25% four times in five, though small ones can be far off."}, "notes": ["The gradients are for atoms at rest. Vzz is the tensor's principal value of largest size. A coupling is the size of eQVzz/h, for the isotope's tabulated quadrupole moment Q (Stone, IAEA, INDC(NDS)-0833, 2021). A site's number counts its element's sites in the structure's order.", "Spin–orbit coupling is left out, which can move the gradients at and beside In and Sn. In our tests it moved some heavy elements' by next to nothing, and Bi's in Bi₂Se₃ by over half."], "caution": "Some of these results are doubtful; see the notes after them.", "values": {"sites": {"In": {"Vzz_1e21_V_per_m2": -5.71, "asymmetry": 0.69, "Vzz_axis": "at right angles to c", "isotope": "115In", "quadrupole_coupling_size_MHz": 107, "highest_NQR_line_MHz": 17.1}, "Sn1": {"Vzz_1e21_V_per_m2": -4.64, "asymmetry": 0.0}, "Sn2": {"Vzz_1e21_V_per_m2": 5.51, "asymmetry": 0.0}, "O1": {"Vzz_1e21_V_per_m2": 2.82, "asymmetry": 0.95, "isotope": "17O", "quadrupole_coupling_size_MHz": 1.75, "highest_NQR_line_MHz": 0.466}, "O2": {"Vzz_1e21_V_per_m2": 3.25, "asymmetry": 0.59, "isotope": "17O", "quadrupole_coupling_size_MHz": 2.01, "highest_NQR_line_MHz": 0.569}}}, "structure": {"cell": {"a": 9.21, "c": 11.027}, "sites": [["In", "18f", 0.0396, 0.2645, 0.2116], ["Sn", "3a", 0, 0, 0], ["Sn", "3b", 0, 0, 0.5], ["O", "18f", 0.0256, 0.1854, 0.8778], ["O", "18f", 0.0274, 0.2102, 0.404]], "relaxed_in": "r²SCAN", "starting_structure": "a calculated one from the Alexandria database"}, "ground_state": {"method": "r²SCAN", "program": "dft", "energy_above_hull_meV_per_atom": 107, "magnetic_order": "none"}, "notes_on_the_results": {"notes": ["By Löwdin's projections, In's p orbital along the axis of Vzz holds 0.40 electrons, and the two across it 0.37 each on average. These counts move charge from anions to cations, so they compare only between sites with like neighbours, and to about 0.03 electron. In our tests an imbalance of under 0.2 electron followed the gradient poorly.", "At Sn1, Sn2, O1 and O2, a coarser mesh of k-points may change the gradient by up to a quarter, or by 0.04 × 10²¹ V/m² where it is small.", "Where the asymmetry is near 1, Vzz's sign and axis say little."]}, "run_times": {"this_property": ["r²SCAN single point with electric field gradients, 2 runs (20 atoms): 10 s (432 k-points) and 13 s (686 k-points) on 16 vCPUs (AMD EPYC).", "r²SCAN single point (20 atoms, 432 k-points): 13 s on 16 vCPUs (AMD EPYC).", "Together these used 9.6 vCPU-minutes."]}}